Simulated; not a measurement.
{"formula": "MgV4S8", "space_group": "F-43m", "property": "lattice thermal conductivity", "of": {"temperature_K": 300}, "method": {"name": "the phonons' Boltzmann equation with three-phonon, four-phonon and isotope scattering but none by spins, and wave-like tunnelling between branches, on forces from r²SCAN", "program": "The DFT code, phono3py 4.13 and FourPhonon 1.3, with our own scripts for the force constants", "known_error": "In our test of r²SCAN near 300 K on 44 crystals that are bonded in three dimensions, it lay typically 13% above single crystals' measured values and 50% above polycrystals', and one in ten was off by a factor of 2. None of those was a metal or a magnet, or held hydrogen."}, "notes": ["The crystal is taken as perfectly ordered, and any mixing of its elements on one kind of site, as in a solid solution, would usually lower the conductivity, and greatly if their masses differ widely.", "The conductivity is a mean over directions, for the perfect lattice as it is at 0 K, whether or not that survives to this temperature.", "The force constants were fitted to the forces in 60 randomly displaced supercells, with Born charges found by perturbation theory with PBEsol+U, on the crystal as relaxed in that, with a U of 2.4 eV on V.", "The forces are those of the ferromagnetic state that was calculated, at 0 K. Heat that the spins carry is left out, and so is their scattering of phonons. That scattering would lower the lattice's part, above all where the spins are disordered. In our test at 300 K, MnF₂, MnO and MnTe, and NiO and Fe₂O₃ with a U, came out at 0.7 to 1.4 times their measured conductivities, but Cr₂O₃ at 3.4 times.", "The strongest bonds set the cubic forces' share, which says little of a loosely held atom.", "The carriers' medians are weighted by the heat that each mode carries, and that of the free path needn't be the product of the other two. These medians follow whichever modes still carry the heat, so more scattering can raise them.", "Branches are counted from the lowest at each wavevector.", "The phonons' mesh has 729 wavevectors, and a listed mode's share of the heat is that of all its equivalent wavevectors together. The modes nearest Γ also stand for the longer waves that the mesh misses, so their shares, and those of the lowest frequencies, depend on the mesh.", "Tunnelling between branches is in the conductivity, and is left out of the shares of the heat and of the medians.", "An element's sites are numbered in the order in which the structure lists them.", "The heat capacity and the diffusivity too are the vibrations' alone.", "Wavevectors q are in the reciprocal axes of the conventional cell.", "The remaining notes are on the crystal's structure and ground state.", "r²SCAN can choose the wrong magnetic order, or give one to a crystal that really has none."], "caution": "The crystal's structure or ground state is in some doubt; see the notes after the results.", "structure": {"cell": {"a": 9.869}, "sites": [["Mg", "4a", 0, 0, 0], ["V", "16e", 0.3888, 0.3888, 0.3888], ["S", "16e", 0.1388, 0.1388, 0.1388], ["S", "16e", 0.6246, 0.6246, 0.6246]], "relaxed_in": "r²SCAN", "starting_structure": "a calculated one from the Materials Project"}, "values": {"conductivity_W_per_m_K": 9.7, "isotopically_pure_conductivity_W_per_m_K": 9.7, "conductivity_in_100_nm_grains_W_per_m_K": 4.7, "frequency_below_which_heat_is_carried_in_100_nm_grains_cm-1": {"50%": 75, "90%": 127}, "percent_of_heat_by_the_lowest_three_branches_in_100_nm_grains": 87, "lattice_thermal_diffusivity_mm2_per_s": 4.9, "isochoric_heat_capacity_MJ_per_m3_K": 1.96, "heat_carriers": {"median_free_path_nm": 100, "median_speed_km_per_s": 3.2, "median_lifetime_ps": 25, "percent_of_heat_capacity_that_carries_half_the_heat": 0.74}, "frequency_below_which_heat_is_carried_cm-1": {"50%": 57, "90%": 101}, "percent_of_heat_by_frequency_cm-1": {"0 to 40": 19, "40 to 60": 33, "60 to 80": 22, "80 to 100": 15, "100 to 120": 5, "120 to 140": 2, "over 140": 4}, "percent_of_heat_by_branch": {"1": 28, "2": 36, "3": 30, "4": 0, "5": 1, "6": 1, "7 to 39": 4}, "modes_that_carry_the_most_heat": [{"branch": 3, "at": "q = (1/9, 1/9, 1/9)", "equivalent_wavevectors": 8, "frequency_cm-1": 41, "speed_km_per_s": 6.2, "lifetime_ps": 75, "percent_of_heat": 10.4}, {"branch": 3, "at": "q = (1/3, 1/9, 1/9)", "equivalent_wavevectors": 24, "frequency_cm-1": 72, "speed_km_per_s": 5.3, "lifetime_ps": 20, "percent_of_heat": 4.4}, {"branch": 3, "at": "q = (2/9, 0, 0)", "equivalent_wavevectors": 6, "frequency_cm-1": 42, "speed_km_per_s": 5.5, "lifetime_ps": 54, "percent_of_heat": 4.1}, {"branch": 1, "at": "q = (1/3, 1/9, 1/9)", "equivalent_wavevectors": 24, "frequency_cm-1": 41, "speed_km_per_s": 3.5, "lifetime_ps": 44, "percent_of_heat": 4.1}, {"branch": 2, "at": "q = (1/3, 1/9, 1/9)", "equivalent_wavevectors": 24, "frequency_cm-1": 43, "speed_km_per_s": 3.3, "lifetime_ps": 48, "percent_of_heat": 3.9}, {"branch": 2, "at": "q = (1/9, 1/9, 1/9)", "equivalent_wavevectors": 8, "frequency_cm-1": 20, "speed_km_per_s": 3.1, "lifetime_ps": 110, "percent_of_heat": 3.9}, {"branch": 1, "at": "q = (1/9, 1/9, 1/9)", "equivalent_wavevectors": 8, "frequency_cm-1": 20, "speed_km_per_s": 3.1, "lifetime_ps": 110, "percent_of_heat": 3.9}, {"branch": 2, "at": "q = (2/9, 2/9, 0)", "equivalent_wavevectors": 12, "frequency_cm-1": 39, "speed_km_per_s": 3.7, "lifetime_ps": 58, "percent_of_heat": 3.2}], "heat_capacity_weighted_anharmonic_linewidth_percent_of_frequency": 0.96, "cubic_forces_at_classical_thermal_displacements_percent_of_harmonic": 16, "four_phonon_percent_of_heat_carrying_phonons_scattering": 3, "tunnelling_percent_of_conductivity": 2}, "ground_state": {"method": "r²SCAN", "program": "dft", "energy_above_hull_meV_per_atom": 11, "magnetic_order": "ferromagnetic"}, "notes_on_the_results": {"notes": ["The conductivity would be 3% higher without four-phonon scattering, and unchanged in the relaxation-time approximation.", "Our own correction for the longest sound waves, which phono3py's mesh samples poorly, gives 14% of the conductivity.", "The grains' walls are taken to scatter every phonon. The conductivity in grains includes 0.15 W/(m K) of tunnelling, which was calculated again with the walls' scattering added to the modes' widths.", "By the fitted force constants, the lowest optical mode at Γ is 120 cm⁻¹, with 54% of its kinetic energy on V and 46% on S (36% on S2); and the lowest mode of the waves that double the cell, at L, is 68 cm⁻¹, moving the atoms mostly across the wavevector, with 52% of its kinetic energy on S (28% on S2 and 24% on S1) and 45% on V. A mode can be low because its atoms are heavy, so these shares needn't show which atom is held most loosely.", "A separate calculation of its harmonic spectrum, by frozen waves, found no imaginary mode at its own wavevectors.", "The remaining notes are on the crystal's structure and ground state.", "Learned potentials relaxed some other structures of this formula and put them higher, and DFT didn't calculate them, so one may still be lower.", "Without a U, the gap in r²SCAN of a compound with moments on an open d shell can be several times too narrow."]}, "run_times": {"this_property": ["Drawing of randomly displaced supercells: 1 s on 4 vCPUs (Intel Xeon).", "r²SCAN single point, 64 runs (spin-polarised): from 12 s (52 atoms, 2×2×2 k-mesh) to 82 s (65 atoms, 9 k-points) on 16 vCPUs, summing to 37 min.", "PBEsol+U single point, 5 runs (13 atoms, spin-polarised): from 7 s (3×3×3 k-mesh, light settings) to 20 s (6×6×6 k-mesh) on 4 vCPUs (Intel Xeon), summing to 56 s.", "PBEsol+U search for the lowest filling of the orbitals, 2 runs (13 atoms, 16 k-points, spin-polarised, light settings): 5 to 6 s each on 4 vCPUs (Intel Xeon).", "PBEsol+U relaxation (13 atoms, 5×5×5 k-mesh, spin-polarised, 6 steps): 26 s on 4 vCPUs (Intel Xeon).", "PBEsol+U single point with band energies, 2 runs (13 atoms, 6×6×6 k-mesh, spin-polarised): 36 s (bands at 22 k-points) and 37 s (bands at 30 k-points) on 4 vCPUs (Intel Xeon).", "PBEsol+U DFPT permittivity and Born charges with their ground state (13 atoms, 5×5×5 k-mesh, further k-points of its own for the field's response, spin-polarised): 31 s on 16 vCPUs (Intel Xeon).", "phono3py and FourPhonon, phonon Boltzmann transport with three-phonon scattering and randomly sampled four-phonon processes, after a fit of force constants to given forces (13 atoms, 729 three-phonon q-points): 91 s on 16 vCPUs (Intel Xeon).", "Together these used 11 vCPU-hours."]}}